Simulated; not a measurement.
{"formula": "GeO2", "space_group": "Pbcn", "property": "point defect", "of": {"defect": "Al on Ge's site"}, "method": {"name": "HSE06 supercell at one k-point, with the atoms held where r²SCAN left them after a search in PBEsol, and corrected for its size", "program": "VASP 6.6.1, with our DFT code for the band gap and the permittivities, and pydefect 0.10.1 for the correction", "known_error": "Only two deep acceptors' levels were checked, which were 0.06 and 0.13 eV deeper than measured; it binds localised holes less deeply than our study in r²SCAN, by up to 2 eV in the widest gaps."}, "notes": ["Charges from +1 to −1 were calculated, in a supercell of 96 atoms whose images lie 10.1 Å apart. There, at one mean-value k-point, away from Γ, VASP relaxed eight defect structures with PBEsol, and then, with r²SCAN, the best at each charge that the defect held. A relaxation stops, often at its first step in the second functional, once it is predicted to gain under 4 meV more in the first or 8 meV in the second, and that gain is counted. One that runs out of steps may have up to 50 meV left. The size correction (after Kumagai and Oba) uses a static permittivity of 12.0 to 13.7 by axis.", "Only the nearest neighbours are listed, so longer bonds may be left out.", "The remaining notes are on the crystal's structure and ground state.", "The gap in r²SCAN is typically 20 to 30% too narrow, by our tests."], "caution": "Some of these results are doubtful; see the notes after them.", "structure": {"cell": {"a": 4.31, "b": 5.326, "c": 4.771}, "sites": [["Ge", "4c", 0, 0.1578, 0.25], ["O", "8d", 0.2319, 0.1133, 0.5794]], "relaxed_in": "r²SCAN", "starting_structure": "a calculated one from the Materials Project"}, "values": {"host_band_gap_eV": 3.98, "stable_charges": [0, -1], "further_charges_may_be_stable": true, "transition_levels": [{"charges": "0/-1", "above_valence_band_eV": 0.81, "below_conduction_band_eV": 3.16}]}, "ground_state": {"method": "r²SCAN", "program": "our DFT code", "energy_above_hull_meV_per_atom": 36, "magnetic_order": "none"}, "notes_on_the_results": {"notes": ["VASP then ran HSE06 on two of the defect's structures and on the perfect cell, with the atoms held. Those are the states that were stable in r²SCAN or might become so, and the hybrid hasn't tested any other charge. The valence-band top is the perfect cell's highest level, moved by r²SCAN's step from its k-point to the true top, and the gap of 4.0 eV is HSE06's by our DFT code.", "As the Fermi level rises through the gap, the defect's charge goes from 0 to −1. (0/−1) lies 0.81 eV above the valence-band top and 3.16 eV below the conduction-band bottom. No positive state was found to be stable in the gap (but no starting structure put a second hole into the first one's distortion).", "Counting from the valence-band top, the study from r²SCAN's energies, in the same gap, has (0/−1) at 1.25 eV. That study's energy at a charge of 0 isn't plain r²SCAN's, whose self-interaction tends to spread a carrier. The trapped hole's energy is taken from its orbital, as calculated in the same structure without that carrier.", "At a charge of −1, it has 6 O at 1.86 to 1.93 Å, where Ge had 6 O at 1.87 to 1.94 Å. At a charge of 0, with one unpaired electron and 87% of the atoms' spin on two O, it has 6 O at 1.82 to 1.97 Å, where Ge had 6 O at 1.87 to 1.94 Å.", "With self-interaction taken out, the study in r²SCAN traps a hole 1.25 eV from the valence-band top, at a charge of 0. Methods can differ by half an eV or more on such a carrier, even on one structure.", "HSE06 often makes so wide a gap too narrow, by a few tenths of an eV or, in the widest, by over 2 eV, so levels may lie further from one edge or both than is given, and one just inside the true gap may be missed.", "The remaining notes are on the crystal's structure and ground state.", "The crystal lies 36 meV per atom above another structure of this formula, one from the Materials Project in space group P4_2/mnm."]}, "run_times": {"this_property": ["Our DFT code, r²SCAN single point (12 atoms, 96 k-points): 5 s on 4 vCPUs (AMD EPYC).", "Our DFT code, HSE06 single point (12 atoms, 108 k-points): 21 s on 16 vCPUs (AMD EPYC).", "Our DFT code, r²SCAN single point with band energies (12 atoms, 216 k-points, bands at 4 k-points): 8 s on 4 vCPUs (AMD EPYC).", "Our DFT code, r²SCAN DFPT Γ-point phonons, permittivity and Born charges with their ground state (12 atoms, 150 k-points, further k-points of its own for the field's response): 25 s on 16 vCPUs (AMD EPYC).", "pydefect, finite-size charge corrections, 15 runs: 2 to 4 s each on 4 vCPUs, summing to 41 s.", "Its runs, timed or not, include those on the perfect crystal, and the semilocal search for the defect's structures."]}}